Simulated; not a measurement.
{"formula": "K2PuSe3", "space_group": "C2/m", "property": "band gap", "method": {"name": "HSE06, without phonons or spin–orbit coupling", "program": "dft", "known_error": "We have no test on such magnets, and in our tests on four magnetic dioxides of actinides HSE06 missed the measured gap by 0.3 eV on average."}, "notes": ["Whether the gap is direct is judged in the zone of the magnetic cell, which is twice as large as the crystal's primitive cell and folds its bands.", "Spin–orbit coupling, which is left out, splits a partly filled f shell, and may change this gap markedly.", "The remaining notes are on the crystal's structure and ground state.", "A partly filled 5f shell has several states in r²SCAN, and a calculation can end in one that is up to 0.1 eV per atom above the lowest, with another gap and another ranking of the magnetic orders.", "r²SCAN puts the filled 5f levels of plutonium too high and the empty ones too low, so the real gap may be much wider than r²SCAN's.", "r²SCAN+rVV10 can choose the wrong magnetic order, or give one to a crystal that really has none."], "caution": "The crystal's structure or ground state is in some doubt; see the notes after the results.", "structure": {"cell": {"a": 7.476, "b": 13.087, "c": 7.907, "beta": 108.95}, "sites": [["K", "2a", 0, 0, 0], ["K", "2d", 0, 0.5, 0.5], ["K", "4g", 0, 0.3462, 0], ["Pu", "4h", 0, 0.1678, 0.5], ["Se", "4i", 0.2, 0, 0.7067], ["Se", "8j", 0.2429, 0.1861, 0.2884]], "relaxed_in": "r²SCAN+rVV10", "starting_structure": "a calculated one from the Alexandria database"}, "values": {"band_gap_eV": 1.31, "gap_type": "indirect", "least_direct_gap_eV": 1.45, "band_gap_with_spin_orbit_eV": null}, "ground_state": {"method": "r²SCAN+rVV10", "program": "dft", "energy_above_hull_meV_per_atom": 0, "band_gap_eV": 0.55, "band_gap_with_spin_orbit_eV": 0.42, "magnetic_order": "antiferromagnetic", "kind_of_order_is_decided_in_this_method": false}, "notes_on_the_results": {"notes": ["HSE06 with spin–orbit coupling isn't set up here for magnets. The change that the coupling makes in r²SCAN+rVV10 would leave a gap of 1.19 eV, but what it does to this partly filled shell there needn't hold in HSE06.", "The remaining notes are on the crystal's structure and ground state.", "The ground state's moments on plutonium are the spins alone, without the orbital moments that spin–orbit coupling brings. The real moments on plutonium, and their order, may be quite different, or they may vanish.", "The magnetic order is undecided, since the lowest states are too close to rank with confidence.", "The ground state's band edges weren't searched for again with spin–orbit coupling, so its gap with that may be too wide.", "A run with spin–orbit coupling can settle in several states, so it was started both afresh and from the saved density of a run without the coupling. The start from the density gives the values with the coupling, since it ended 8 meV per Pu atom below the fresh start, which had a gap of 0.38 eV. These starts can't rule out a still lower state. Each run that read the density was on the DFT code, and its time includes a repeat of the run that saved it."]}, "run_times": {"this_property": ["HSE06 single point with band energies (24 atoms, 12 k-points, bands at 6 k-points, spin-polarised): 21 min on 32 vCPUs (Intel Xeon).", "PBEsol+U single point, 2 runs (24 atoms, 4 k-points, spin-polarised): 31 s to 2.0 min each on 4 vCPUs (Intel Xeon).", "PBEsol+U single point (24 atoms, 4 k-points, spin-polarised): 51 s on 16 vCPUs (AMD EPYC).", "PBEsol+U search for the lowest filling of the orbitals (24 atoms, 4 k-points, spin-polarised, light settings): 16 min on 4 vCPUs (Intel Xeon).", "HSE06 single point with band energies, with its SCF unconverged, 2 runs (24 atoms, 12 k-points, bands at 6 k-points, spin-polarised): 4.8 to 11 min each on 32 vCPUs (Intel Xeon).", "Together these used 21 vCPU-hours."]}}